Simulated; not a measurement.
{"formula": "CaMgGe2O6", "space_group": "C2/c", "property": "spin–orbit splittings at the band edges", "method": {"name": "r²SCAN with spin–orbit coupling", "program": "dft", "known_error": "In our tests on 11 semiconductors with no atom heavier than tellurium, r²SCAN's split-off energies were typically 5% under the measured ones (in Carrier and Wei, arXiv:cond-mat/0403409), while its gaps are usually too narrow, and its spin splittings have had only one test against measurement (Sakano et al., arXiv:1205.3005)."}, "notes": ["The bands, and so the gap, were made self-consistent with spin–orbit coupling, with no atom moved.", "The crystal has an inversion, which with time reversal keeps every level twofold, so no band's spins are split.", "Coordinates of k are in the reciprocal axes of the conventional cell.", "The remaining notes are on the crystal's structure and ground state.", "The gap in r²SCAN is typically 20 to 30% too narrow, by our tests."], "values": {"r²SCAN_gap_without_the_coupling_eV": 4.06, "r²SCAN_gap_with_the_coupling_eV": 4.06, "valence_top_at": "zone-boundary point k = (1, 0, 0)", "conduction_bottom_at": "Γ", "valence_spin_splitting_meV": 0, "valence_spin_splitting_coefficient_α_eV_Å": 0, "conduction_spin_splitting_meV": 0, "conduction_spin_splitting_coefficient_α_eV_Å": 0}, "structure": {"cell": {"a": 10.124, "b": 8.948, "c": 5.431, "beta": 105.26}, "sites": [["Ca", "4e", 0, 0.1948, 0.25], ["Mg", "4e", 0, 0.5886, 0.25], ["Ge", "8f", 0.2157, 0.0991, 0.7726], ["O", "8f", 0.1081, 0.4088, 0.1333], ["O", "8f", 0.1356, 0.2633, 0.6591], ["O", "8f", 0.1411, 0.0286, 0.0144]], "relaxed_in": "r²SCAN", "starting_structure": "a calculated one from the Materials Cloud three-dimensional crystals database, as copied in the data set Massive Atomic Diversity"}, "ground_state": {"method": "r²SCAN", "program": "dft", "energy_above_hull_meV_per_atom": 0, "magnetic_order": "none"}, "notes_on_the_results": {"notes": ["Without the coupling, neither edge is a threefold level that lies clear of the other bands, so no split-off energy is given."]}, "run_times": {"this_property": ["r²SCAN+SOC single point with band energies (20 atoms, 48 k-points, with a search for the band edges): 8.1 min on 16 vCPUs (AMD EPYC)."]}}